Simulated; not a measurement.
{"formula": "BaPd4In6", "space_group": "P-6m2", "property": "Bader charges", "method": {"name": "r²SCAN, with Bader's analysis of the density", "program": "our DFT code", "known_error": "In our tests on over 100 crystals, our DFT code's and VASP's mean charges of an element differed by 0.01 e in the median, and by about 0.3 e at most, in perchlorates, where our DFT code's match a calculation with all the electrons."}, "notes": ["Sites are numbered by element in the order of the structure's list, and are given only where an element's atoms differ by 0.05 e or more.", "A Bader charge is not an oxidation state: in a salt it's usually smaller, and in an alloy it also counts how the atoms share the space.", "Our own script averages the atoms' charges, and gives any maximum of the density on a bond between two like atoms of a non-metal or metalloid to those atoms.", "Electrons between the atoms, as in an electride, count as an atom's unless the density has a maximum there."], "values": {"mean_charges_e": {"Ba": 1.26, "Pd": -0.8, "In": 0.33}, "charges_of_unlike_sites_e": {"Pd1": -0.98, "Pd2": -0.75, "In1": 0.42, "In2": 0.24}, "mean_basin_volumes_Å3": {"Ba": 26.5, "Pd": 21.6, "In": 20.9}}, "structure": {"cell": {"a": 7.884, "c": 4.425}, "sites": [["Ba", "1a", 0, 0, 0], ["Pd", "1c", "1/3", "2/3", 0], ["Pd", "3k", 0.7901, 0.2099, 0.5], ["In", "3j", 0.5343, 0.4657, 0], ["In", "3k", 0.1991, 0.8009, 0.5]], "relaxed_in": "r²SCAN", "starting_structure": "a calculated one from the Alexandria database"}, "ground_state": {"method": "r²SCAN", "program": "our DFT code", "energy_above_hull_meV_per_atom": 3, "magnetic_order": "none"}, "run_times": {"this_property": ["Our DFT code, r²SCAN single point with Bader charges (11 atoms, 539 k-points): 50 s on 4 vCPUs (AMD EPYC)."]}}